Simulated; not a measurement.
{"formula": "NaCa2Si3O8(OH)", "space_group": "P-1", "property": "point defect", "of": {"defect": "H vacancy"}, "method": {"name": "r²SCAN supercell at one k-point, searched from several starting structures in PBEsol, corrected for its size, and set against HSE06's band edges", "program": "VASP 6.6.1, with our DFT code for the band edges and the permittivity, and pydefect 0.10.1 for the correction"}, "notes": ["Charges from +1 to −1 were calculated, in a supercell of 96 atoms whose images lie 10.0 Å apart. There, at one mean-value k-point, away from Γ, VASP relaxed seven defect structures with PBEsol, and then, with r²SCAN, the best at each charge that the defect held. A relaxation stops, often at its first step in the second functional, once it is predicted to gain under 4 meV more in the first or 8 meV in the second, and that gain is counted. One that runs out of steps may have up to 50 meV left. The size correction (after Kumagai and Oba) uses a static permittivity of 5.9 to 8.0 by axis.", "The remaining notes are on the crystal's structure and ground state.", "The gap in r²SCAN is typically 20 to 30% too narrow, by our tests."], "caution": "Some of these results are doubtful; see the notes after them.", "values": {"host_band_gap_eV": 6.76, "stable_charges": [1, 0, -1], "transition_levels": [{"charges": "+1/0", "above_valence_band_eV": 0.51, "below_conduction_band_eV": 6.25}, {"charges": "0/-1", "above_valence_band_eV": 1.85, "below_conduction_band_eV": 4.9}], "formation_energy_with_fermi_level_at_valence_band_top_eV": {"+1": 1.08, "0": 1.59, "-1": 3.45}, "formation_energy_with_fermi_level_in_mid_gap_eV": 0.07, "growth_for_these_energies": {"favours_the_defect": "most", "chemical_potentials_from_elements_at_0_K_eV": {"H": -1.36}, "in_equilibrium_with": ["O₂ gas at 1000 K and 1 bar", "solid CaSiO₃ from the Materials Project", "solid Na₂Si₂O₅ from the Materials Project"]}, "opposite_growth": {"chemical_potentials_from_elements_at_0_K_eV": {"H": -0.71}, "in_equilibrium_with": ["H₂ gas at 1000 K and 1 bar"], "adds_to_formation_energy_eV": 0.65}, "unpaired_electrons": {"+1": 0, "0": 1, "-1": 0}, "capture_of_a_carrier": {"charge_before": 0, "captures": "electron", "zero_phonon_line_eV": 4.9, "relaxation_energy_eV": 1.33, "mean_phonon_energy_meV": 84, "huang_rhys_factor": 15.7, "classical_barrier_to_nonradiative_capture_eV": 2.41, "emission_peak_if_radiative_eV": 3.58, "emission_width_at_300_K_eV": 0.82}}, "structure": {"cell": {"a": 7.027, "b": 7.033, "c": 7.971, "alpha": 102.44, "beta": 95.27, "gamma": 90.71}, "sites": [["Na", "2i", 0.1579, 0.2444, 0.4459], ["Ca", "2i", 0.3572, 0.9049, 0.1441], ["Ca", "2i", 0.3588, 0.4159, 0.1528], ["H", "2i", 0.032, 0.1354, 0.1639], ["Si", "2i", 0.1536, 0.5466, 0.784], ["Si", "2i", 0.1637, 0.0989, 0.7797], ["Si", "2i", 0.3552, 0.7645, 0.5486], ["O", "2i", 0.0405, 0.9946, 0.1858], ["O", "2i", 0.0431, 0.3464, 0.1808], ["O", "2i", 0.1137, 0.3085, 0.7346], ["O", "2i", 0.2256, 0.5895, 0.6022], ["O", "2i", 0.2263, 0.9644, 0.5986], ["O", "2i", 0.3224, 0.6038, 0.9388], ["O", "2i", 0.3267, 0.1125, 0.936], ["O", "2i", 0.3746, 0.7132, 0.3458], ["O", "2i", 0.4461, 0.2028, 0.3296]], "relaxed_in": "r²SCAN", "starting_structure": "a measured one from the Crystallography Open Database"}, "ground_state": {"method": "r²SCAN", "program": "our DFT code", "energy_above_hull_meV_per_atom": 0, "magnetic_order": "none"}, "notes_on_the_results": {"notes": ["Aligned by the mean electrostatic potential, HSE06's valence-band top lies 0.81 eV below r²SCAN's, and its conduction-band bottom 0.28 eV above r²SCAN's, whose gap is 5.66 eV with the supercell's settings. Unless it is said below, a deep level stays put while those edges move, so its depth changes by that edge's shift.", "At a charge of −1, its nearest O (at first 1.04 Å away) moves about 0.15 Å outwards. At a charge of 0, with one unpaired electron and 88% of the atoms' spin on two O, its nearest O (at first 1.04 Å away) moves by under 0.05 Å on average. At a charge of +1, its nearest O (at first 1.04 Å away) moves about 0.4 Å inwards, and two O have formed a bond of 1.54 Å.", "At a charge of 0 the defect can capture an electron from the conduction-band bottom, which frees 4.90 eV. The atoms then move, by 2.7 amu^½ Å in mass-weighted distance, and give 1.33 eV to phonons, so the emission peaks at 3.58 eV. Of that relaxation, 0.41 eV is the correction for the cell's size, mostly for the ions' polarisation beyond it. The motion and its forces are only those within the cell. By the forces that set off that motion, the phonons' mean energy is 84 meV, and so the Huang–Rhys factor is 16. That makes the band 0.79 eV wide at half its height in the cold, and 0.82 eV at 300 K. The two states' parabolas cross 2.4 eV up, which is the classical barrier to capture without light. Any error in HSE06's gap passes into these energies. Stiff modes rule the phonons' mean energy, so the Huang–Rhys factor is a lower bound. In our tests in GaN, this method's emission peaks were 0.15 to 0.9 eV too low.", "H₂ and O₂ are taken as no richer than at 1000 K and 1 bar, and all else is at 0 K. With the Fermi level less than 3.31 eV below the conduction-band bottom its energy is below zero, so it would form until it had pushed the Fermi level back.", "The level (+1/0) lies inside r²SCAN's own valence band, and would leave the gap if it moved with that edge to HSE06's. By this method, the last hole at a charge of +1 is bound hardly more deeply, if at all, than one that traps itself in the perfect crystal, which gains 1.15 eV with its self-interaction avoided. So it may belong or pass to the host, and that charge may not be stable. HSE06 often makes so wide a gap too narrow, by a few tenths of an eV or, in the widest, by over 2 eV, so levels may lie further from one edge or both than is given, and one just inside the true gap may be missed. The edges' error also passes into the formation energies of charged states, and of those with a shallow or localised carrier."], "on_the_method": {"known_error": "This sort of defect wasn't checked systematically, but donors' levels deeper than 0.1 eV were 0.4 eV from measured ones on average, and anion vacancies' 0.6 eV; formation energies were 0.5 eV off for Schottky and Frenkel pairs, nearly all in halides, and a like calculation of neutral oxygen vacancies was 0.8 eV off."}}, "run_times": {"this_property": ["Our DFT code, r²SCAN single point (32 atoms, 24 k-points): 13 s on 4 vCPUs (Intel Xeon 6975P-C).", "Our DFT code, HSE06 single point with band energies (32 atoms, 18 k-points, bands at 3 k-points): 2.7 min on 16 vCPUs (AMD EPYC).", "Our DFT code, r²SCAN single point with band energies (32 atoms, 48 k-points, bands at 4 k-points): 10 s on 16 vCPUs (AMD EPYC).", "Our DFT code, r²SCAN DFPT Γ-point phonons, permittivity and Born charges with their ground state (32 atoms, 24 k-points, further k-points of its own for the field's response): 69 s on 16 vCPUs (AMD EPYC).", "pydefect, finite-size charge corrections, 8 runs: 2 to 3 s each on 4 vCPUs (AMD EPYC), summing to 22 s.", "Its runs, timed or not, include those on the perfect crystal, and any on an element, but not those behind its hull of competing phases."]}}